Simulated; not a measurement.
{"formula": "Sc2CF2", "space_group": "P-3m1", "property": "point defect", "of": {"defect": "C vacancy"}, "method": {"name": "r²SCAN+rVV10 supercell at one k-point, searched from several starting structures in PBEsol, corrected for its size, and set against HSE06's band edges", "program": "VASP 6.6.1, with our DFT code for the band edges and the permittivity, and pydefect 0.10.1 for the correction", "known_error": "Seven anion vacancies' levels were 0.6 eV from measured ones on average; formation energies were 0.5 eV off for Schottky and Frenkel pairs, nearly all in halides, and a like calculation of neutral oxygen vacancies was 0.8 eV off."}, "notes": ["Charges from +4 to 0 were calculated, in a supercell of 90 atoms whose images lie 9.9 Å apart. There, at one mean-value k-point, away from Γ, VASP relaxed ten defect structures with PBEsol, and then, with r²SCAN+rVV10, the best at each charge that the defect held. A relaxation stops, often at its first step in the second functional, once it is predicted to gain under 4 meV more in the first or 8 meV in the second, and that gain is counted. One that runs out of steps may have up to 50 meV left. The size correction (after Kumagai and Oba) uses a static permittivity of 10 to 31 by axis.", "The remaining notes are on the crystal's structure and ground state.", "The gap in r²SCAN+rVV10 is typically 20 to 30% too narrow, by our tests."], "caution": "Some of these results are doubtful; see the notes after them.", "values": {"host_band_gap_eV": 1.85, "stable_charges": [3, 2, 1, 0], "further_charges_may_be_stable": true, "transition_levels": [{"charges": "+3/+2", "above_valence_band_eV": 0.04, "below_conduction_band_eV": 1.81}, {"charges": "+2/+1", "above_valence_band_eV": 1.77, "below_conduction_band_eV": 0.08}, {"charges": "+1/0", "above_valence_band_eV": null, "below_conduction_band_eV": null}], "formation_energy_with_fermi_level_at_valence_band_top_eV": {"+3": -2.66, "+2": -2.62, "+1": -0.84, "0": null}, "formation_energy_with_fermi_level_in_mid_gap_eV": -0.77, "growth_for_these_energies": {"favours_the_defect": "most", "chemical_potentials_from_elements_at_0_K_eV": {"C": -2.25}, "in_equilibrium_with": ["elemental Sc", "solid ScF₃ from the Materials Project"]}, "opposite_growth": {"chemical_potentials_from_elements_at_0_K_eV": {"C": 0.0}, "in_equilibrium_with": ["elemental C"], "adds_to_formation_energy_eV": 2.25}, "unpaired_electrons": {"+3": 1, "+2": 0, "+1": 1}}, "structure": {"cell": {"a": 3.302, "c": 6.435}, "sites": [["Sc", "2d", "1/3", "2/3", 0.1954], ["C", "1a", 0, 0, 0], ["F", "2d", "1/3", "2/3", 0.6367]], "relaxed_in": "r²SCAN+rVV10", "starting_structure": "a calculated one from the Open Quantum Materials Database"}, "ground_state": {"method": "r²SCAN+rVV10", "program": "our DFT code", "energy_above_hull_meV_per_atom": 0, "magnetic_order": "none"}, "notes_on_the_results": {"notes": ["Aligned by the mean electrostatic potential, HSE06's valence-band top lies 0.21 eV below r²SCAN+rVV10's, and its conduction-band bottom 0.39 eV above r²SCAN+rVV10's, whose gap is 1.25 eV with the supercell's settings. Unless it is said below, a deep level stays put while those edges move, so its depth changes by that edge's shift.", "The level (+1/0) isn't given: a further electron may well be held like the one before it, but this method can't show how deeply. It isn't known whether the defect can turn negative. At a charge of +1 the electron has a wide orbital made of the band's own states, so that electron's energy is counted from the conduction-band bottom, and moves with it from r²SCAN to HSE06.", "At a charge of +3, with one unpaired electron and 77% of the atoms' spin on six Sc, its 6 nearest Sc (at first 2.28 Å away) move about 0.2 Å outwards. At a charge of +2, its 6 nearest Sc (at first 2.28 Å away) move about 0.15 Å outwards. At a charge of +1, with one unpaired electron, its 6 nearest Sc (at first 2.28 Å away) move about 0.1 Å outwards.", "That near the valence-band top, and at so high a charge, (+3/+2) may not lie in the gap at all, given the error of the correction for the cell's size. Not every starting structure settled in the search for a distortion that traps an electron at a charge of +2, so a lower state at a charge of +1 may have been missed.", "These further numbers aren't settled. By r²SCAN+rVV10's own states, at +3, +2, +1 and 0, (+1/0) lies 0.07 eV inside the conduction band. A carrier in a wide orbital is counted from its band edge there, and moves with it from r²SCAN to HSE06. The energy of so spread an electron depends on the cell. At its one k-point, the perfect crystal's lowest empty level lies 0.26 eV above the conduction-band bottom.", "With the Fermi level at the valence-band top, F on C's site and a distant vacancy of F together cost 1.7 eV less, so there this vacancy may turn into such a pair.", "These numbers aren't settled, and are only for information. With the Fermi level at the valence-band top, the formation energy came out at 0.99 eV or less at a charge of 0. A bound isn't a run's energy, but that of the next charge with a weakly bound carrier added.", "F₂ is taken as no richer than at 1000 K and 1 bar, and all else is at 0 K. With the Fermi level less than 1.31 eV above the valence-band top its energy is below zero, so it would form until it had pushed the Fermi level back.", "The level (+3/+2) lies inside r²SCAN's own valence band, and would leave the gap if it moved with that edge to HSE06's."]}, "run_times": {"this_property": ["Our DFT code, r²SCAN single point, 2 runs (5 atoms): 3 s (726 k-points) and 4 s (196 k-points) on 4 vCPUs (AMD EPYC).", "Our DFT code, r²SCAN single point with band energies, 2 runs (5 atoms, 196 k-points): 3 s (bands at 132 k-points) and 4 s (bands at 22 k-points) on 4 vCPUs (AMD EPYC).", "Our DFT code, HSE06 single point with band energies (5 atoms, 288 k-points, bands at 1 k-point): 20 s on 16 vCPUs (Intel Xeon).", "Our DFT code, r²SCAN single point with band energies (5 atoms, 375 k-points, bands at 4 k-points): 6 s on 4 vCPUs (Intel Xeon).", "Our DFT code, r²SCAN DFPT Γ-point phonons, permittivity and Born charges with their ground state (5 atoms, 288 k-points, further k-points of its own for the field's response): 47 s on 4 vCPUs (Intel Xeon).", "pydefect, finite-size charge corrections, 10 runs: 2 to 3 s each on 4 vCPUs (AMD EPYC), summing to 25 s.", "Its runs, timed or not, include those on the perfect crystal, and any on an element, but not those behind its hull of competing phases."]}}